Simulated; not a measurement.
{"material": "amorphous Si₇₉Zr₁₆Al₅ oxynitride with 46% N", "nominal_atomic_percent": {"Al": 1.92, "N": 28.35, "O": 33.28, "Si": 30.32, "Zr": 6.14}, "how_its_cells_were_made": "The learned potential PET-MAD-S 1.6 cooled 6 melts of about 99 atoms (starting temperature 3900 to 4200 K) at 85 to 92 K/ps, with its pressure corrected to DFT's, to 45% of their starting temperature, and then to 300 K in a few ps. VASP, in r²SCAN+rVV10 without spin, then relaxed each glass's atoms and volume at 0 K. Springs kept the hot anions from pairing. So fast a quench leaves more disorder than a real glass has, and the composition may really crystallise or unmix.", "cell": "Number 4 of 6. One cell's values scatter about the glass's.", "atoms_in_the_cell": {"Al": 2, "N": 28, "O": 33, "Si": 30, "Zr": 6}, "structure": {"method": "A learned potential's quench, last relaxed in r²SCAN+rVV10 by our DFT code.", "cubic_cell_side_angstrom": 10.694, "positions_angstrom": {"Al": [[6.23, 7.34, 9.09], [5.51, 6.07, 6.54]], "N": [[5.93, 5.24, 4.98], [6.99, 9.91, 5.98], [3.91, 6.2, 0.58], [3.37, 1.37, 2.81], [5.8, 4.12, 0.51], [5.56, 2.35, 5.63], [0.07, 8.83, 2.94], [8.09, 2.45, 0.93], [3.12, 2.02, 10.64], [4.02, 7.17, 5.95], [1.55, 6.51, 6.7], [2.41, 9.85, 10.58], [5.22, 5.74, 8.86], [3.83, 4.61, 6.43], [5.2, 3.09, 8.51], [7.75, 4.07, 9.39], [10.63, 6.22, 2.11], [6.13, 0.51, 3.63], [3.75, 3.97, 2.28], [9.52, 0.12, 7.17], [8.49, 8.08, 1.34], [5.37, 1.69, 1.36], [9.45, 5.47, 7.45], [2.69, 7.49, 9.47], [1.0, 9.13, 8.24], [7.32, 1.26, 7.67], [2.75, 4.59, 9.14], [6.65, 3.37, 3.24]], "O": [[0.34, 8.12, 0.2], [10.32, 3.79, 10.41], [9.31, 0.1, 1.85], [2.96, 2.31, 7.99], [9.56, 2.7, 8.11], [7.19, 9.17, 9.19], [8.15, 1.54, 5.03], [0.04, 5.09, 4.99], [1.12, 0.37, 4.06], [1.11, 1.04, 1.43], [1.1, 2.89, 3.24], [0.89, 3.93, 7.21], [8.08, 9.28, 3.69], [8.19, 6.0, 3.35], [4.6, 9.72, 1.91], [2.3, 7.73, 1.97], [0.92, 1.25, 9.48], [7.36, 3.82, 6.9], [2.59, 8.88, 4.35], [4.71, 0.42, 8.9], [9.07, 0.69, 9.9], [0.36, 9.19, 5.65], [4.88, 8.29, 8.33], [8.41, 5.16, 1.01], [4.05, 9.7, 6.37], [5.94, 7.94, 0.17], [5.77, 5.86, 2.48], [6.96, 6.95, 7.12], [7.98, 6.84, 9.34], [7.18, 10.38, 0.69], [2.72, 5.38, 4.3], [9.35, 8.13, 7.3], [5.4, 8.68, 4.2]], "Si": [[3.61, 3.86, 7.89], [6.31, 2.58, 7.14], [1.86, 0.74, 0.02], [8.94, 1.18, 8.38], [1.04, 9.46, 4.22], [0.29, 5.32, 6.61], [4.74, 5.11, 1.46], [8.75, 3.87, 0.1], [6.66, 9.71, 4.34], [3.82, 2.46, 1.5], [8.09, 0.44, 6.26], [0.72, 7.71, 1.76], [6.06, 4.36, 9.54], [1.65, 1.39, 2.93], [8.6, 4.06, 7.92], [6.69, 1.96, 4.37], [7.31, 8.82, 0.18], [1.42, 8.68, 9.82], [4.04, 8.66, 5.08], [8.48, 6.88, 7.8], [3.53, 5.98, 9.68], [4.04, 1.81, 9.18], [8.41, 0.78, 0.69], [2.87, 5.93, 5.84], [8.92, 6.41, 1.9], [10.42, 9.33, 7.15], [6.8, 5.21, 3.57], [9.15, 9.28, 2.47], [6.54, 2.88, 1.52], [4.87, 0.49, 2.47]], "Zr": [[3.78, 8.35, 0.74], [1.03, 3.21, 9.07], [2.79, 8.23, 7.53], [5.84, 9.92, 7.77], [4.49, 3.89, 4.48], [1.02, 4.85, 3.33]]}}, "density": {"method": "The volume that VASP's r²SCAN+rVV10 gave after the learned potential's quench.", "known_error": "It was 4% from the measured density (root mean square) in 45 oxide glasses and dense films.", "g_per_cm3": 3.21}, "thermal_conductivity": {"method": "Calculated by the harmonic theory of Allen and Feldman, in r²SCAN+rVV10 without spin, by our plane-wave PAW DFT code. That relaxed the cell's atoms again at its volume, to 0.003 eV/Å, and found its force constants by perturbation theory, at 500 eV and Γ. They were interpolated to 4×4×4 wavevectors, with the long-ranged forces of the Born charges. A mode's diffusivity sums its couplings to the others by the heat flux, and we gave that sum's delta function a Gaussian's standard deviation of 1.6 meV, which is four spacings of the lower half of the modes. The modes have Bose–Einstein statistics, and the structure is frozen at every temperature. Anharmonicity, the long free paths of sound waves, any electrons' heat and a film's interfaces are left out.", "known_error": "It usually reads low, and it failed its check on films. For about 55 bulk oxide glasses at room temperature, it gave a median 0.8 of the measured value, and 0.65 to 1.1 for eight in ten. About a quarter of those were measured as diffusivities, which we multiplied by our own heat capacities. For 19 oxide and nitride films the median was 0.8 too, but that range was 0.5 to 1.6, and it predicted the changes between one laboratory's films no better than assuming none. In–Zn and In–Ga–Zn oxides read 0.45 to 0.75, and no oxide of Hf or Zr could be checked. Other temperatures are nearly unchecked, and the cold values can be much lower still, as Si₃N₄'s was at 100 K.", "at_300_k_w_per_m_k": 0.954, "along_x_y_and_z_at_300_k_w_per_m_k": [0.891, 1.0, 0.967], "by_temperature_w_per_m_k": {"100 K": 0.411, "150 K": 0.611, "200 K": 0.759, "250 K": 0.87, "300 K": 0.954, "400 K": 1.07, "500 K": 1.14, "600 K": 1.19}}, "dielectric_response": {"method": "Perturbation theory in r²SCAN+rVV10 by our DFT code, on a shifted 2×2×2 mesh, with the ions' part from the harmonic modes at Γ. One soft mode can dominate that part in a cell.", "known_error": "These weren't themselves checked against measurements. In 356 oxide cells both constants were a median 2% above those of a method in VASP, whose static constant erred by about 25% against measured oxides. That one was 1.6 to 1.8 times too high for five of nine films with much La or Zr, and only 0.4 to 0.6 of the four highest measured constants, those of Nb₂O₅, SrTa₂O₆, LaLuO₃ and a bismuth borate.", "electronic_dielectric_constant": 3.45, "static_dielectric_constant": 7.97, "mean_born_charges_e": {"Al": 2.8, "N": -2.33, "O": -1.98, "Si": 3.28, "Zr": 4.43}}, "run_times": ["r²SCAN+rVV10 relaxation, perturbation theory with a field and Allen–Feldman sums in our DFT code (99 atoms): 436 s on 16 vCPUs (AMD EPYC)."]}